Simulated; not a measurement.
{"formula": "Cs4PdP2S8", "space_group": "P-1", "property": "effective masses", "method": {"name": "r²SCAN+rVV10 without spin–orbit coupling or phonons, as the bare bands' conductivity masses, averaged over each edge's carriers at 300 K", "program": "The DFT code and BoltzTraP2 26.3.1"}, "notes": ["A carrier's mass is the harmonic mean over directions.", "The distance to the next band is the least at one k-point, among the states within 0.1 eV of the edge.", "Values are capped at 50 mₑ. A heavier mass is only rough, and the interpolation's noise can make it far too light.", "Coordinates of k are in the reciprocal axes of the conventional cell.", "The remaining notes are on the crystal's structure and ground state.", "The gap in r²SCAN+rVV10 is typically 20 to 30% too narrow, by our tests."], "caution": "Some of these results are doubtful; see the notes after them.", "values": {"electron_mass_mₑ": 3.9, "electron_masses_by_direction_mₑ": {"at 2° from [10−1]": 1.4, "at 20° from [101]": 25, "normal to the ac plane": "over 50"}, "electron_density_of_states_mass_mₑ": 8.0, "effective_density_of_conduction_states_at_300_K_per_cm3": 5.6e+20, "conduction_bottom_at": "near k = (0.06, 0.33, −0.42)", "distance_to_the_next_conduction_band_eV": 0.96, "hole_mass_mₑ": 5.5, "hole_masses_by_direction_mₑ": {"at 25° from b": 3.4, "at 19° from c": 6.0, "at 19° from the normal to the bc plane": 12}, "hole_density_of_states_mass_mₑ": 5.6, "effective_density_of_valence_states_at_300_K_per_cm3": 3.3e+20, "valence_top_at": "Γ", "distance_to_the_next_valence_band_eV": 0.0}, "structure": {"cell": {"a": 6.961, "b": 7.201, "c": 9.466, "alpha": 88.55, "beta": 72.32, "gamma": 83.2}, "sites": [["Cs", "2i", 0.2922, 0.7555, 0.4808], ["Cs", "2i", 0.3038, 0.3001, 0.125], ["Pd", "1a", 0, 0, 0], ["P", "2i", 0.1534, 0.2592, 0.7324], ["S", "2i", 0.1409, 0.8013, 0.1521], ["S", "2i", 0.2211, 0.4966, 0.8022], ["S", "2i", 0.2069, 0.253, 0.5116], ["S", "2i", 0.3011, 0.0241, 0.8076]], "relaxed_in": "r²SCAN+rVV10", "starting_structure": "a calculated one from the Open Quantum Materials Database"}, "ground_state": {"method": "r²SCAN+rVV10", "program": "dft", "energy_above_hull_meV_per_atom": 5, "magnetic_order": "none"}, "notes_on_the_results": {"notes": ["Electrons, whose edge lies at a point near k = (0.06, 0.33, −0.42): 1.39 mₑ at 2° from [10−1], 24.6 at 20° from [101] and 120 normal to the ac plane, with a harmonic mean of 3.92. Their density-of-states mass, with all bands and valleys, is 7.97 mₑ. At the edge's own wavevector, the next band lies 1.29 eV higher. Among the states within 0.1 eV of the edge, that vertical distance falls to about 0.96 eV.", "The remaining notes are on the crystal's structure and ground state.", "The crystal lies 5 meV per atom above another structure of this formula, one built by analogy with a form of Cs₄PdP₂Se₈, in space group P2_1/c."], "on_the_method": {"known_error": "We have no test on bands as narrow as its electrons' and holes', whose masses depend strongly on the functional, and whose real carriers often hop as small polarons."}}, "run_times": {"this_property": ["r²SCAN+rVV10 single point with band energies, 5 runs (15 atoms, 24 k-points): from 13 s (bands at 74 k-points) to 31 s (bands at 320 k-points) on 16 vCPUs (Intel Xeon), summing to 1.9 min.", "r²SCAN+rVV10 single point with band energies (15 atoms, 24 k-points, bands at 1 k-point): 18 s on 4 vCPUs (Intel Xeon).", "BoltzTraP2, band interpolation and Boltzmann transport (15 atoms, 4 bands, 601 irreducible k-points): 6 s on 4 vCPUs (AMD EPYC).", "Together these used 31 vCPU-minutes."]}}